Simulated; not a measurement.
{"formula": "CuAuS4", "space_group": "P2_1/m", "property": "relaxed structure and formation energy", "method": {"name": "r²SCAN", "program": "dft", "known_error": "On compounds other than oxides and halides in our tests, it missed measured formation enthalpies by 0.06 eV per atom and volumes by 1.6% on average. Its competing phases and elements may have used any of our builds. Put on one zero, their energies agreed within 0.13 meV per atom in nine of ten, but about one magnetic run in fifty ended in another state."}, "notes": ["A learned potential took the relaxation's first steps, and DFT finished it. No distortion of lower symmetry was looked for, except any that an order of spins or orbitals brings, so the crystal may be unstable against one.", "The values with spin–orbit coupling rest on a further run, with no atom moved. All the others leave it out.", "The hull is built from a list of measured and predicted phases of these elements, in the same method. Most of those were relaxed by a learned potential and then loosely by DFT, which in a few left the potential's cell as it was.", "In our tests the cohesive energies of 22 transition metals missed by 0.4 eV per atom on average, and a compound carries its elements' errors in proportion.", "A label such as S1 counts that element's sites, in the structure's order.", "The formation energy is relative to fcc Cu, fcc Au and orthorhombic S₈.", "Our list of phases has no other structure of this formula, so none was compared.", "r²SCAN puts Cu's and Ag's filled d levels too high, so such a compound's gap is typically 0.6 to 1.1 eV too narrow, and can close."], "caution": "Some of these results are doubtful; see the notes after them.", "structure": {"cell": {"a": 4.468, "b": 6.904, "c": 7.633, "beta": 94.31}, "sites": [["Cu", "2e", 0.4537, 0.25, 0.3418], ["Au", "2a", 0, 0, 0], ["S", "2e", 0.5873, 0.25, 0.6403], ["S", "2e", 0.6706, 0.25, 0.0782], ["S", "4f", 0.1287, 0.512, 0.3081]], "relaxed_in": "r²SCAN", "before_relaxation": {"source": "a calculated one from the Open Quantum Materials Database", "space_group": "P2_1/m", "cell": {"a": 4.585, "b": 6.927, "c": 7.646, "beta": 94.43}, "sites": [["Cu", "2e", 0.4552, 0.25, 0.341], ["Au", "2a", 0, 0, 0], ["S", "2e", 0.5855, 0.25, 0.6428], ["S", "2e", 0.6775, 0.25, 0.0811], ["S", "4f", 0.1353, 0.5119, 0.3096]]}}, "values": {"formation_energy_eV_per_atom": -0.102, "energy_above_hull_meV_per_atom": 37, "cohesive_energy_eV_per_atom": 3.29, "band_gap_eV": 0.61, "gap_is_direct": false, "least_direct_gap_eV": 1.07, "density_g_per_cm3": 5.5, "volume_Å3_per_atom": 19.56, "magnetic_order": "none", "formation_energy_with_spin_orbit_eV_per_atom": -0.109, "band_gap_with_spin_orbit_eV": 0.63, "least_direct_gap_with_spin_orbit_eV": 1.1, "dimensions_of_bonding": 3, "is_polar": false, "nearest_neighbours_Å": {"S–S": 2.09, "Cu–S": 2.3, "Au–S": 2.37}, "neighbours": {"Cu": "4 S (1 at 2.30, 1 at 2.31 and 2 at 2.32 Å) [CuS₄, with angles of 102, 103 and 140°]", "Au": "4 S (2 at 2.37 and 2 at 2.38 Å) [AuS₄ square, angles 83 to 97°]", "S1": "2 S at 2.09 Å (103° apart) and 1 Cu at 2.31 Å", "S2": "1 Cu at 2.30 Å and 2 Au at 2.37 Å", "S3": "1 S at 2.09 Å, 1 Cu at 2.32 Å and 1 Au at 2.38 Å"}, "shortest_distances_of_other_pairs_Å": {"Au–Au": 3.45, "Cu–Au": 3.62}, "lowest_mixture_of_other_formulas": [{"formula": "AuS", "space_group": "C2/m", "share_of_atoms": 0.333, "formation_energy_eV_per_atom": -0.127, "structure_is_by_analogy": true}, {"formula": "CuS", "space_group": "R-3m", "share_of_atoms": 0.333, "formation_energy_eV_per_atom": -0.293, "structure_is_from": "our own calculations"}, {"formula": "S", "share_of_atoms": 0.333}], "energy_above_that_mixture_meV_per_atom": 37}, "notes_on_the_results": {"notes": ["With a gap as narrow as this crystal's, r²SCAN can put the wrong valley lowest, as it does in Ge.", "Through its 4 S, Cu shares corners with 4 Au. Through its 4 S, Au shares corners with 4 Cu and 2 Au (Au–S–Au 93°).", "The CuS in the mixture lies 8 meV per atom below a measured form, which is in space group P6_3/mmc (COD 9009723).", "The relaxed crystal is itself among the listed phases, one built by analogy with a form of CuAuSe₄.", "No moments survive from a start with parallel spins.", "The band gap is indirect, from a point near k = (0.47, 0, 0.24) to a point near k = (0, 0.13, 0). The least direct gap lies at a point near k = (0.25, 0.2, 0.13). Here k is in the reciprocal axes of the conventional cell."]}, "run_times": {"relaxation_and_ground_state": ["The learned potential PET-MAD, first guess at the structure, which DFT may not use (12 atoms): 14 s on 4 vCPUs (AMD EPYC).", "r²SCAN single point, 4 runs (12 atoms): from 9 s (54 k-points) to 22 s (192 k-points) on 4 vCPUs, summing to 66 s.", "r²SCAN relaxation (12 atoms, 90 k-points, 7 steps): 11 s on 16 vCPUs (AMD EPYC).", "r²SCAN single point with band energies, 2 runs (12 atoms, 90 k-points): 8 s (bands at 175 k-points) and 8 s (bands at 59 k-points) on 16 vCPUs (AMD EPYC).", "r²SCAN single point with band energies (12 atoms, 90 k-points, bands at 15 k-points): 14 s on 4 vCPUs (Intel Xeon).", "r²SCAN+SOC single point with band energies (12 atoms, 54 k-points, bands at 16 k-points): 13 s on 16 vCPUs (AMD EPYC).", "Together these used 17 vCPU-minutes."]}}